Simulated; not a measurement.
{"formula": "BaI2", "space_group": "Pnma", "property": "relaxed structure and ground state", "method": {"name": "vdW-DF3-opt2", "program": "VASP 6.6.1", "in_general": "The crystal is relaxed with density functional theory in VASP, a plane-wave PAW code, using vdW-DF3-opt2, a nonlocal van der Waals functional, with spin. DFT starts from a learned potential's guess (PET-MAD or PET-OMat) where that lies near the starting structure, and from the starting structure too where the guess goes far. A few collinear magnetic orders are tried wherever a moment survives, and the relaxation keeps the starting symmetry unless such an order lowers it. All this is at 0 K, for perfectly ordered crystals, without zero-point energy, spin–orbit coupling or a Hubbard U. VASP gives the energies, forces and stresses, and our own optimiser moves the atoms and the cell, with the stress corrected for the finite cutoff.", "caveats": ["Spin–orbit coupling, which is left out, may narrow this gap. In our tests on 207 iodides, pooled over methods from PBE and r²SCAN to hybrids and G₀W₀, it took 0.2 eV off the gap in the median, and up to 0.5."]}, "structure": {"cell": {"a": 8.824, "b": 5.234, "c": 10.648}, "sites": [["Ba", "4c", 0.2492, 0.25, 0.1222], ["I", "4c", 0.0281, 0.25, 0.8311], ["I", "4c", 0.144, 0.25, 0.4314]], "relaxed_in": "vdW-DF3-opt2", "starting_structure": "a measured one from the Crystallography Open Database", "before_relaxation": {"space_group": "Pnma", "cell": {"a": 8.922, "b": 5.304, "c": 10.695}, "sites": [["Ba", "4c", 0.2366, 0.25, 0.1215], ["I", "4c", 0.029, 0.25, 0.8387], ["I", "4c", 0.1393, 0.25, 0.4265]]}}, "values": {"volume_Å3_per_atom": 40.98, "density_g_per_cm3": 5.28, "formation_energy_eV_per_atom": -1.87, "band_gap_eV": 3.13, "least_direct_gap_eV": 3.13, "magnetic_order": "none"}, "measured": ["Measured at an unlisted temperature: a = 8.922 Å, b = 5.304 Å and c = 10.695 Å (Brackett et al., Journal of Physical Chemistry 67, 2132, 1963; COD 1527184). The relaxed volume is 2.8% smaller. In the measured cell, the relaxed fractional coordinates put every atom within 0.12 Å of its measured place."], "notes_on_the_results": {"notes": ["Relaxed BaI₂: space group Pnma, 12 atoms in the primitive cell, 40.98 Å³ per atom, 5.28 g/cm³", "Neighbours: Ba has 9 I at 3.42 to 3.96 Å. I1 has 5 Ba (2 at 3.62, 1 at 3.66 and 2 at 3.96 Å). I2 has 4 Ba (1 at 3.42, 2 at 3.44 and 1 at 3.53 Å).", "Formation energy: −1.870 eV per atom, from bcc Ba (space group Im-3m) and solid I₂ (space group Cmce).", "Magnetism: no moments survive from a start with parallel spins.", "Band gap (vdW-DF3-opt2): 3.13 eV, direct, at Γ. Spin–orbit coupling, which is left out, may narrow this gap. In our tests on 207 iodides, pooled over methods from PBE and r²SCAN to hybrids and G₀W₀, it took 0.2 eV off the gap in the median, and up to 0.5."]}, "run_times": {"this_calculation": ["VASP, vdW-DF3-opt2 single point (12 atoms, 8 k-points, spin-polarised, light settings): 55 s on 16 vCPUs (AMD EPYC).", "The learned potential PET-OMat, finite-difference Hessian to precondition DFT's relaxation, 2 runs (12 atoms): 9 to 11 s each on 4 vCPUs (AMD EPYC).", "VASP, vdW-DF3-opt2 relaxation, 2 runs (12 atoms): 4.2 min (54 k-points, 3 steps) and 4.7 min (8 k-points, 6 steps) on 16 vCPUs (AMD EPYC).", "VASP, vdW-DF3-opt2 single point with band energies (12 atoms, 24 k-points, bands at 72 k-points): 3.6 min on 16 vCPUs (AMD EPYC).", "Together these used 3.6 vCPU-hours."]}}